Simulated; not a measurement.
{"formula": "MnCrAsO6", "space_group": "P4_2nm", "property": "band gap and magnetic moments under pressure", "method": {"name": "r²SCAN+U (U = 1.7 eV on Mn and 1 eV on Cr), from cells of slightly less and more volume with the shape and atoms relaxed, at 0 K", "program": "dft", "known_error": "In our tests of r²SCAN on nine mostly stiff crystals without moments, the gap's dE/d ln V was on average 1.0 eV from the measured one and its dE/dP 7 meV per GPa, though a soft crystal's error per GPa can be many times that, and those tests say nothing of a magnet's slopes."}, "notes": ["The remaining notes are on the crystal's structure and ground state.", "In our tests on oxides, the gap in r²SCAN with a U missed measured ones by 0.5 eV on average, and was about as often too wide as too narrow.", "r²SCAN+U can choose the wrong magnetic order, or give one to a crystal that really has none."], "caution": "Some of these results are doubtful; see the notes after them.", "values": {"gap_slope_with_pressure_meV_per_GPa": 18.5, "gap_slope_with_log_volume_eV": -4.45, "least_direct_gap_slope_with_log_volume_eV": null, "log_moment_slope_with_log_volume": 0.42, "hydrostatic_bulk_modulus_GPa": 240}, "structure": {"cell": {"a": 4.422, "c": 8.652}, "sites": [["Mn", "2a", 0, 0, 0], ["Cr", "2a", 0, 0, 0.3294], ["As", "2a", 0, 0, 0.6639], ["O", "4c", 0.1861, 0.1861, 0.8267], ["O", "4c", 0.1942, 0.1942, 0.5061], ["O", "4c", 0.2041, 0.2041, 0.1601]], "relaxed_in": "r²SCAN+U (U = 1.7 eV on Mn and 1 eV on Cr)", "starting_structure": "a calculated one from the Alexandria database"}, "ground_state": {"method": "r²SCAN+U", "program": "dft", "energy_above_hull_meV_per_atom": 1, "band_gap_eV": 0.75, "magnetic_order": "ferrimagnetic"}, "notes_on_the_results": {"notes": ["With 2% less and more volume (steps of 0.02 in ln V), and the shape and atoms relaxed, in the same magnetic order, the pressure changes by +5.04 and −4.56 GPa, which is a bulk modulus of 240 GPa. Each 1% of volume changes a by 0.38% and c by 0.24%.", "The r²SCAN+U gap changes by +90 meV when squeezed and by −88 meV when stretched, so dE/d ln V is −4.45 eV and dE/dP is 18.5 meV per GPa.", "The least direct gap changes by +121 meV when squeezed and by −142 meV when stretched. Those make no single slope. The squeezed side alone gives a dE/d ln V of −6.07 eV and the stretched side −7.10, and neither counts as a result.", "The integral of the spin density's size, which is 0.68 μB per atom, changes by −0.82% when squeezed and by +0.85% when stretched, so d ln m/d ln V is 0.42."]}, "run_times": {"this_property": ["r²SCAN+U relaxation in a fixed cell, 5 runs (18 atoms, 216 k-points, spin-polarised): from 18 s (1 step) to 38 s (5 steps) on 16 vCPUs (AMD EPYC), summing to 2.4 min.", "r²SCAN+U single point with band energies, 3 runs (18 atoms, 216 k-points, spin-polarised): from 18 s (bands at 26 k-points) to 20 s (bands at 32 k-points) on 16 vCPUs (AMD EPYC), summing to 57 s.", "Together these used 54 vCPU-minutes."]}}